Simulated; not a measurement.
{"formula": "GdInO3", "space_group": "P6_3cm", "property": "band gap and magnetic moments under pressure", "method": {"name": "r²SCAN, from cells of slightly less and more volume with the shape and atoms relaxed, at 0 K", "program": "dft", "known_error": "In our tests of r²SCAN on nine mostly stiff crystals without moments, the gap's dE/d ln V was on average 1.0 eV from the measured one and its dE/dP 7 meV per GPa, though a soft crystal's error per GPa can be many times that, and those tests say nothing of a magnet's slopes."}, "notes": ["The remaining notes are on the crystal's structure and ground state.", "The gap of an oxide of Zn, Cd, In or tetravalent Sn in r²SCAN is often half the real one.", "r²SCAN can choose the wrong magnetic order, or give one to a crystal that really has none."], "caution": "The crystal's structure or ground state is in some doubt; see the notes after the results.", "values": {"gap_slope_with_pressure_meV_per_GPa": 14.9, "gap_slope_with_log_volume_eV": -2.29, "least_direct_gap_slope_with_log_volume_eV": -3.0, "log_moment_slope_with_log_volume": 0.02, "hydrostatic_bulk_modulus_GPa": 154}, "structure": {"cell": {"a": 6.358, "c": 12.344}, "sites": [["Gd", "2a", 0, 0, 0], ["Gd", "4b", "1/3", "2/3", 0.0364], ["In", "6c", 0.3336, 0, 0.2709], ["O", "2a", 0, 0, 0.3], ["O", "4b", "1/3", "2/3", 0.2453], ["O", "6c", 0.3065, 0, 0.1011], ["O", "6c", 0.3609, 0, 0.4392]], "relaxed_in": "r²SCAN", "starting_structure": "a measured one from the Crystallography Open Database"}, "ground_state": {"method": "r²SCAN", "program": "dft", "energy_above_hull_meV_per_atom": 0, "band_gap_eV": 2.41, "magnetic_order": "ferrimagnetic", "kind_of_order_is_decided_in_this_method": false}, "notes_on_the_results": {"notes": ["With 2% less and more volume (steps of 0.02 in ln V), and the shape and atoms relaxed, in the same magnetic order, the pressure changes by +3.21 and −2.95 GPa, which is a bulk modulus of 154 GPa. Each 1% of volume changes a by 0.37% and c by 0.26%.", "The r²SCAN gap changes by +44 meV when squeezed and by −47 meV when stretched, so dE/d ln V is −2.29 eV and dE/dP is 14.9 meV per GPa.", "The least direct gap changes by +59 meV when squeezed and by −61 meV when stretched, so its dE/d ln V is −3.00 eV and its dE/dP is 19.5 meV per GPa.", "The integral of the spin density's size, which is 1.41 μB per atom, changes by −0.04% when squeezed and by +0.04% when stretched, so d ln m/d ln V is 0.02. The net moment doesn't change.", "The remaining notes are on the crystal's structure and ground state.", "Learned potentials relaxed some other structures of this formula and put them higher, and DFT didn't calculate them, so one may still be lower.", "The magnetic order is undecided, since the lowest states are too close to rank with confidence.", "The gap depends on the order: in r²SCAN and on the same k-points, another state, with opposed spins and no net moment, has a gap that is 0.11 eV wider."]}, "run_times": {"this_property": ["r²SCAN relaxation in a fixed cell, 5 runs (30 atoms, 108 k-points, spin-polarised): from 68 s (2 steps) to 3.3 min (3 steps) on 16 vCPUs, summing to 9.8 min.", "r²SCAN single point with band energies, 3 runs (30 atoms, 108 k-points, bands at 34 k-points, spin-polarised): 63 to 83 s each on 16 vCPUs (AMD EPYC), summing to 3.5 min.", "Together these used 3.6 vCPU-hours."]}}